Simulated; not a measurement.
{"formula": "Y4InGa3", "space_group": "Pmm2", "property": "relaxed structure and formation energy", "method": {"name": "r²SCAN", "program": "dft", "known_error": "On alloys and other crystals with few anions or none in our tests, it missed measured formation enthalpies by 0.05 eV per atom and volumes by 1.5% on average. Its competing phases and elements may have used any of our builds. Put on one zero, their energies agreed within 0.13 meV per atom in nine of ten, but about one magnetic run in fifty ended in another state."}, "notes": ["A learned potential took the relaxation's first steps, and DFT finished it. No distortion of lower symmetry was looked for, except any that an order of spins or orbitals brings, so the crystal may be unstable against one.", "The hull is built from a list of measured and predicted phases of these elements, in the same method. Most of those were relaxed by a learned potential and then loosely by DFT, which in a few left the potential's cell as it was.", "In our tests the cohesive energies of 22 transition metals missed by 0.4 eV per atom on average, and a compound carries its elements' errors in proportion.", "The states at the Fermi level are averaged over about 0.1 eV.", "A label such as Y1 counts that element's sites, in the structure's order.", "The formation energy is relative to hcp Y (ferromagnetic in r²SCAN, unlike the real metal; the moments lower that metal by about 40 meV per Y atom), tetragonal In and α-Ga.", "Our list of phases has no other structure of this formula, so none was compared."], "caution": "Some of these results are doubtful; see the notes after them.", "values": {"formation_energy_eV_per_atom": -0.711, "energy_above_hull_meV_per_atom": 18, "cohesive_energy_eV_per_atom": 4.14, "band_gap_eV": 0.0, "states_at_fermi_level_per_eV_per_atom": 0.55, "unenhanced_sommerfeld_coefficient_mJ_per_K2_per_mol_of_atoms": 1.29, "density_g_per_cm3": 5.64, "volume_Å3_per_atom": 25.0, "magnetic_order": "ferromagnetic", "kind_of_order_is_decided_in_this_method": true, "net_moment_μB_per_formula_unit": 0.97, "dimensions_of_bonding": 3, "is_polar": true, "nearest_neighbours_Å": {"Ga–Ga": 2.62, "In–Ga": 2.72, "Y–Ga": 3.06, "Y–In": 3.11}, "neighbours": {"Y1": "6 Ga (4 at 3.09 and 2 at 3.16 Å), 1 In at 3.23 Å and 6 Y (2 at 3.62 and 4 at 3.89 Å)", "Y2": "5 Ga (4 at 3.08 and 1 at 3.09 Å), 2 In at 3.27 Å and 6 Y (2 at 3.81 and 4 at 3.85 Å)", "Y3": "7 Ga (1 at 3.06, 4 at 3.09 and 2 at 3.18 Å) and 6 Y (2 at 3.62 and 4 at 3.85 Å)", "Y4": "4 In at 3.11 Å, 3 Ga (1 at 3.12 and 2 at 3.36 Å) and 6 Y (2 at 3.81 and 4 at 3.89 Å)", "In": "2 Ga at 2.72 Å (99° apart) and 7 Y (4 at 3.11, 1 at 3.23 and 2 at 3.27 Å)", "Ga1 and Ga3": "2 Ga at 2.62 Å (104° apart) and 7 Y at 3.09 to 3.18 Å", "Ga2": "2 In at 2.72 Å (99° apart) and 7 Y (1 at 3.06, 4 at 3.08 and 2 at 3.36 Å)"}, "lowest_mixture_of_other_formulas": [{"formula": "YGa", "space_group": "Cmcm", "share_of_atoms": 0.75, "formation_energy_eV_per_atom": -0.764, "structure_is_from": "the Materials Project"}, {"formula": "YIn", "space_group": "Cmcm", "share_of_atoms": 0.25, "formation_energy_eV_per_atom": -0.621, "structure_is_by_analogy": true}], "energy_above_that_mixture_meV_per_atom": 18}, "structure": {"cell": {"a": 4.136, "b": 4.383, "c": 11.03}, "sites": [["Y", "1a", 0, 0, 0], ["Y", "1b", 0, 0.5, 0.4866], ["Y", "1c", 0.5, 0, 0.2689], ["Y", "1d", 0.5, 0.5, 0.7771], ["In", "1a", 0, 0, 0.7072], ["Ga", "1b", 0, 0.5, 0.2063], ["Ga", "1c", 0.5, 0, 0.5464], ["Ga", "1d", 0.5, 0.5, 0.0601]], "relaxed_in": "r²SCAN", "before_relaxation": {"source": "a calculated one from the Alexandria database", "space_group": "Pmm2", "cell": {"a": 4.124, "b": 4.421, "c": 11.075}, "sites": [["Y", "1a", 0, 0, 0], ["Y", "1b", 0, 0.5, 0.4866], ["Y", "1c", 0.5, 0, 0.2687], ["Y", "1d", 0.5, 0.5, 0.7771], ["In", "1a", 0, 0, 0.7092], ["Ga", "1b", 0, 0.5, 0.2078], ["Ga", "1c", 0.5, 0, 0.5434], ["Ga", "1d", 0.5, 0.5, 0.0573]]}}, "notes_on_the_results": {"notes": ["The YIn in the mixture lies 17 meV per atom below a measured form, which is in space group Pm-3m (COD 1539397).", "The relaxed crystal is itself among the listed phases, one from Alexandria.", "DFT often gives a metal weak moments that the real one lacks, so this one's may not be real."]}, "run_times": {"relaxation_and_ground_state": ["The learned potential PET-MAD, first guess at the structure, which DFT may not use (8 atoms): 20 s on 4 vCPUs (AMD EPYC).", "r²SCAN single point, 12 runs (8 atoms): from 17 s (168 k-points, light settings) to 83 s (168 k-points, spin-polarised, light settings) on 4 vCPUs (AMD EPYC), summing to 6.8 min.", "r²SCAN single point (8 atoms, 432 k-points, spin-polarised): 23 s on 16 vCPUs (AMD EPYC).", "r²SCAN relaxation, 2 runs (8 atoms, 196 k-points, 5 steps): 12 s and 24 s (spin-polarised) on 16 vCPUs (AMD EPYC).", "r²SCAN single point with band energies (8 atoms, 432 k-points, bands at 219 k-points, spin-polarised): 32 s on 16 vCPUs (AMD EPYC).", "Together these used 53 vCPU-minutes."]}}